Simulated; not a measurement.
{"formula": "CH3KN2O", "space_group": "Pbca", "property": "phonon spectrum", "method": {"name": "harmonic phonons by finite displacements in r²SCAN+rVV10", "program": "The DFT code for the forces and phonopy 4.13 for the interpolation, with our own scripts for the force constants and sums", "known_error": "In our tests of r²SCAN on insulators without moments, the highest optical frequency at Γ, without any longitudinal shift, was typically 1.3% from the measured one (91 crystals) and the entropy at 298 K 1.2% (62), with nine in ten within about 6 and 4%, but one soft polar mode was 30% too low."}, "notes": ["The force constants are from frozen waves at 8 distinct wavevectors, on a superlattice that is at least 13 Å across.", "The LO–TO splitting is from Born charges and ε∞ found by perturbation theory with r²SCAN.", "The optical frequencies at Γ are without the shift of the longitudinal modes.", "The sums over the modes are given whether or not the crystal survives to each temperature, and leave out anharmonicity and thermal expansion.", "An instability between the calculated wavevectors could be missed, as could a weak one to a uniform strain.", "The Debye temperature is that of a Debye spectrum with the same mean frequency, and can lie far from the usual one, which rests on the sound waves.", "The dispersion's lines are in the reciprocal axes of the conventional cell, and run from Γ up to the wave that doubles the primitive cell. A point with * is interpolated, which is least sure for the lowest branches, and can make a real mode imaginary. At ζ = 0 the longitudinal modes have their shift for that direction. Only the lowest and the highest modes are listed, and … stands for the rest.", "Wavevectors q are in the reciprocal axes of the conventional cell.", "The remaining notes are on the crystal's structure and ground state.", "The gap in r²SCAN+rVV10 is typically 20 to 30% too narrow, by our tests."], "structure": {"cell": {"a": 7, "b": 7.096, "c": 13.443}, "sites": [["K", "8c", 0.1036, 0.046, 0.1913], ["C", "8c", 0.1157, 0.2124, 0.4042], ["O", "8c", 0.0365, 0.6237, 0.1229], ["N", "8c", 0.155, 0.2089, 0.5054], ["N", "8c", 0.2206, 0.1928, 0.8401], ["H", "8c", 0.108, 0.0918, 0.5422], ["H", "8c", 0.167, 0.6328, 0.8763], ["H", "8c", 0.2156, 0.7417, 0.0279]], "relaxed_in": "r²SCAN+rVV10", "starting_structure": "a calculated one from the Materials Project"}, "values": {"has_imaginary_modes": false, "highest_frequency_cm-1": 3484, "optical_frequencies_at_gamma_cm-1": [57, 57, 60, 62, 75, 80, 81, 85, 85, 89, 90, 94, 96, 99, 102, 103, 107, 107, 109, 110, 112, 113, 114, 121, 122, 127, 128, 136, 136, 140, 141, 144, 150, 151, 152, 157, 158, 158, 161, 161, 166, 167, 169, 174, 177, 177, 179, 179, 182, 184, 188, 191, 197, 199, 199, 199, 205, 205, 206, 213, 217, 217, 219, 223, 224, 228, 231, 237, 247, 575, 576, 578, 578, 579, 579, 585, 587, 631, 636, 637, 640, 643, 645, 646, 653, 655, 656, 674, 676, 678, 679, 682, 686, 694, 694, 729, 731, 735, 737, 772, 775, 780, 781, 782, 782, 784, 796, 797, 800, 832, 833, 833, 836, 839, 842, 857, 857, 1001, 1001, 1005, 1005, 1007, 1008, 1013, 1014, 1151, 1152, 1153, 1153, 1158, 1159, 1165, 1167, 1188, 1193, 1204, 1209, 1221, 1227, 1248, 1251, 1417, 1418, 1438, 1439, 1458, 1460, 1462, 1499, 1562, 1564, 1571, 1580, 1589, 1593, 1593, 1598, 1674, 1682, 1682, 1683, 1688, 1688, 1703, 1704, 3301, 3302, 3310, 3311, 3312, 3313, 3334, 3344, 3448, 3448, 3450, 3451, 3459, 3459, 3465, 3466, 3466, 3466, 3468, 3468, 3469, 3469, 3479, 3479], "highest_longitudinal_frequency_at_gamma_cm-1": 3484, "frequencies_at_zone_boundary_cm-1": {"q = (0, 0, 1/2)": [32, 32, 36, 36, 55, 55, 74, 74, 77, 77, 84, 84, 91, 91, 93, 93, 100, 100, 106, 106, 109, 109, 109, 109, 110, 110, 118, 118, 125, 125, 141, 141, 142, 142, 148, 148, 155, 155, 156, 156, 162, 162, 163, 163, 170, 170, 175, 175, 181, 181, 183, 183, 185, 185, 197, 197, 200, 200, 204, 204, 212, 212, 215, 215, 220, 220, 223, 223, 230, 230, 243, 243, 575, 575, 578, 578, 579, 579, 586, 586, 634, 634, 638, 638, 646, 646, 650, 650, 656, 656, 675, 675, 680, 680, 686, 686, 694, 694, 730, 730, 736, 736, 775, 775, 781, 781, 783, 783, 796, 796, 800, 800, 833, 833, 834, 834, 840, 840, 857, 857, 1001, 1001, 1005, 1005, 1008, 1008, 1013, 1013, 1151, 1151, 1154, 1154, 1159, 1159, 1166, 1166, 1190, 1190, 1207, 1207, 1224, 1224, 1250, 1250, 1418, 1418, 1438, 1438, 1459, 1459, 1500, 1500, 1563, 1563, 1575, 1575, 1593, 1593, 1597, 1597, 1682, 1682, 1683, 1683, 1689, 1689, 1704, 1704, 3301, 3301, 3311, 3311, 3312, 3312, 3344, 3344, 3448, 3448, 3451, 3451, 3459, 3459, 3465, 3465, 3466, 3466, 3468, 3468, 3469, 3469, 3479, 3479], "q = (0, 1/2, 1/2)": [53, 53, 53, 53, 72, 72, 72, 72, 85, 85, 85, 85, 95, 95, 95, 95, 98, 98, 98, 98, 107, 107, 107, 107, 121, 121, 121, 121, 136, 136, 136, 136, 146, 146, 146, 146, 154, 154, 154, 154, 161, 161, 161, 161, 173, 173, 173, 173, 179, 179, 179, 179, 189, 189, 189, 189, 195, 195, 195, 195, 214, 214, 214, 214, 226, 226, 226, 226, 233, 233, 233, 233, 575, 575, 575, 575, 584, 584, 584, 584, 635, 635, 635, 635, 647, 647, 647, 647, 663, 663, 663, 663, 684, 684, 684, 684, 704, 704, 704, 704, 766, 766, 766, 766, 784, 784, 784, 784, 801, 801, 801, 801, 825, 825, 825, 825, 854, 854, 854, 854, 1002, 1002, 1002, 1002, 1011, 1011, 1011, 1011, 1154, 1154, 1154, 1154, 1161, 1161, 1161, 1161, 1205, 1205, 1205, 1205, 1233, 1233, 1233, 1233, 1442, 1442, 1442, 1442, 1454, 1454, 1454, 1454, 1576, 1576, 1576, 1576, 1596, 1596, 1596, 1596, 1676, 1676, 1676, 1676, 1699, 1699, 1699, 1699, 3305, 3305, 3305, 3305, 3327, 3327, 3327, 3327, 3455, 3455, 3455, 3455, 3459, 3459, 3459, 3459, 3467, 3467, 3467, 3467, 3475, 3475, 3475, 3475], "q = (0, 1/2, 0)": [54, 54, 60, 60, 62, 62, 77, 77, 79, 79, 87, 87, 90, 90, 91, 91, 100, 100, 102, 102, 105, 105, 111, 111, 112, 112, 130, 130, 134, 134, 142, 142, 145, 145, 147, 147, 149, 149, 156, 156, 163, 163, 163, 163, 170, 170, 173, 173, 178, 178, 179, 179, 186, 186, 192, 192, 195, 195, 202, 202, 204, 204, 217, 217, 223, 223, 229, 229, 231, 231, 235, 235, 575, 575, 576, 576, 583, 583, 585, 585, 634, 634, 636, 636, 643, 643, 650, 650, 662, 662, 664, 664, 684, 684, 684, 684, 703, 703, 705, 705, 764, 764, 766, 766, 783, 783, 785, 785, 796, 796, 805, 805, 822, 822, 830, 830, 852, 852, 856, 856, 1002, 1002, 1002, 1002, 1011, 1011, 1012, 1012, 1153, 1153, 1154, 1154, 1161, 1161, 1161, 1161, 1204, 1204, 1207, 1207, 1232, 1232, 1236, 1236, 1438, 1438, 1445, 1445, 1452, 1452, 1456, 1456, 1576, 1576, 1577, 1577, 1594, 1594, 1597, 1597, 1675, 1675, 1676, 1676, 1698, 1698, 1699, 1699, 3305, 3305, 3305, 3305, 3324, 3324, 3330, 3330, 3455, 3455, 3456, 3456, 3459, 3459, 3460, 3460, 3467, 3467, 3467, 3467, 3474, 3474, 3476, 3476], "q = (1/2, 0, 1/2)": [55, 55, 55, 55, 66, 66, 66, 66, 84, 84, 84, 84, 90, 90, 90, 90, 103, 103, 103, 103, 107, 107, 107, 107, 125, 125, 125, 125, 136, 136, 136, 136, 146, 146, 146, 146, 151, 151, 151, 151, 158, 158, 158, 158, 167, 167, 167, 167, 182, 182, 182, 182, 189, 189, 189, 189, 202, 202, 202, 202, 209, 209, 209, 209, 223, 223, 223, 223, 237, 237, 237, 237, 575, 575, 575, 575, 585, 585, 585, 585, 638, 638, 638, 638, 645, 645, 645, 645, 674, 674, 674, 674, 679, 679, 679, 679, 704, 704, 704, 704, 760, 760, 760, 760, 781, 781, 781, 781, 793, 793, 793, 793, 824, 824, 824, 824, 852, 852, 852, 852, 1004, 1004, 1004, 1004, 1009, 1009, 1009, 1009, 1158, 1158, 1158, 1158, 1163, 1163, 1163, 1163, 1203, 1203, 1203, 1203, 1238, 1238, 1238, 1238, 1426, 1426, 1426, 1426, 1462, 1462, 1462, 1462, 1578, 1578, 1578, 1578, 1606, 1606, 1606, 1606, 1677, 1677, 1677, 1677, 1697, 1697, 1697, 1697, 3303, 3303, 3303, 3303, 3327, 3327, 3327, 3327, 3449, 3449, 3449, 3449, 3464, 3464, 3464, 3464, 3468, 3468, 3468, 3468, 3478, 3478, 3478, 3478], "q = (1/2, 0, 0)": [56, 56, 62, 62, 66, 66, 71, 71, 74, 74, 83, 83, 86, 86, 89, 89, 97, 97, 105, 105, 109, 109, 111, 111, 121, 121, 126, 126, 136, 136, 138, 138, 143, 143, 148, 148, 150, 150, 156, 156, 158, 158, 159, 159, 166, 166, 168, 168, 182, 182, 182, 182, 186, 186, 193, 193, 198, 198, 205, 205, 206, 206, 215, 215, 220, 220, 224, 224, 234, 234, 239, 239, 575, 575, 575, 575, 585, 585, 585, 585, 637, 637, 638, 638, 643, 643, 645, 645, 673, 673, 674, 674, 679, 679, 679, 679, 704, 704, 705, 705, 759, 759, 761, 761, 781, 781, 781, 781, 792, 792, 793, 793, 823, 823, 825, 825, 851, 851, 853, 853, 1004, 1004, 1005, 1005, 1009, 1009, 1009, 1009, 1157, 1157, 1158, 1158, 1162, 1162, 1164, 1164, 1202, 1202, 1204, 1204, 1234, 1234, 1243, 1243, 1425, 1425, 1426, 1426, 1459, 1459, 1464, 1464, 1574, 1574, 1585, 1585, 1596, 1596, 1614, 1614, 1677, 1677, 1678, 1678, 1696, 1696, 1698, 1698, 3303, 3303, 3303, 3303, 3326, 3326, 3328, 3328, 3449, 3449, 3449, 3449, 3464, 3464, 3465, 3465, 3467, 3467, 3467, 3467, 3477, 3477, 3480, 3480], "q = (1/2, 1/2, 1/2)": [59, 59, 59, 59, 73, 73, 73, 73, 78, 78, 78, 78, 90, 90, 90, 90, 99, 99, 99, 99, 110, 110, 110, 110, 114, 114, 114, 114, 142, 142, 142, 142, 144, 144, 144, 144, 152, 152, 152, 152, 166, 166, 166, 166, 174, 174, 174, 174, 182, 182, 182, 182, 191, 191, 191, 191, 201, 201, 201, 201, 206, 206, 206, 206, 225, 225, 225, 225, 226, 226, 226, 226, 578, 578, 578, 578, 582, 582, 582, 582, 635, 635, 635, 635, 647, 647, 647, 647, 675, 675, 675, 675, 676, 676, 676, 676, 705, 705, 705, 705, 759, 759, 759, 759, 784, 784, 784, 784, 792, 792, 792, 792, 828, 828, 828, 828, 849, 849, 849, 849, 1004, 1004, 1004, 1004, 1009, 1009, 1009, 1009, 1156, 1156, 1156, 1156, 1163, 1163, 1163, 1163, 1216, 1216, 1216, 1216, 1222, 1222, 1222, 1222, 1437, 1437, 1437, 1437, 1452, 1452, 1452, 1452, 1587, 1587, 1587, 1587, 1595, 1595, 1595, 1595, 1679, 1679, 1679, 1679, 1696, 1696, 1696, 1696, 3306, 3306, 3306, 3306, 3326, 3326, 3326, 3326, 3457, 3457, 3457, 3457, 3459, 3459, 3459, 3459, 3468, 3468, 3468, 3468, 3473, 3473, 3473, 3473], "q = (1/2, 1/2, 0)": [60, 60, 60, 60, 67, 67, 67, 67, 84, 84, 84, 84, 92, 92, 92, 92, 99, 99, 99, 99, 105, 105, 105, 105, 118, 118, 118, 118, 140, 140, 140, 140, 147, 147, 147, 147, 151, 151, 151, 151, 163, 163, 163, 163, 177, 177, 177, 177, 180, 180, 180, 180, 193, 193, 193, 193, 200, 200, 200, 200, 207, 207, 207, 207, 223, 223, 223, 223, 227, 227, 227, 227, 578, 578, 578, 578, 582, 582, 582, 582, 635, 635, 635, 635, 647, 647, 647, 647, 674, 674, 674, 674, 678, 678, 678, 678, 705, 705, 705, 705, 759, 759, 759, 759, 784, 784, 784, 784, 792, 792, 792, 792, 828, 828, 828, 828, 849, 849, 849, 849, 1004, 1004, 1004, 1004, 1009, 1009, 1009, 1009, 1156, 1156, 1156, 1156, 1163, 1163, 1163, 1163, 1215, 1215, 1215, 1215, 1223, 1223, 1223, 1223, 1437, 1437, 1437, 1437, 1452, 1452, 1452, 1452, 1587, 1587, 1587, 1587, 1595, 1595, 1595, 1595, 1679, 1679, 1679, 1679, 1696, 1696, 1696, 1696, 3306, 3306, 3306, 3306, 3326, 3326, 3326, 3326, 3457, 3457, 3457, 3457, 3459, 3459, 3459, 3459, 3468, 3468, 3468, 3468, 3473, 3473, 3473, 3473]}, "dispersion_cm-1": {"(ζ, 0, 0)": {"ζ = 0": [0, 0, 0, 57, 57, 60, 62, 75, 80, 81, 85, 85, 89, 90, 94, 96, 99, "…", 3468, 3468, 3468, 3469, 3479, 3479, 3484], "ζ = 1/4*": [30, 35, 47, 58, 63, 64, 66, 67, 75, 84, 85, 87, 88, 92, 93, "…", 3468, 3468, 3471, 3479, 3479, 3483], "ζ = 1/2": [56, 56, 62, 62, 66, 66, 71, 71, 74, 74, 83, 83, 86, 86, 89, 89, 97, 97, 105, 105, 109, 109, 111, 111, 121, 121, 126, 126, 136, 136, "…", 3464, 3464, 3465, 3465, 3467, 3467, 3467, 3467, 3477, 3477, 3480, 3480]}, "(0, ζ, 0)": {"ζ = 0": [0, 0, 0, 57, 57, 60, 62, 75, 80, 81, 85, 89, 90, 90, 94, 99, 102, "…", 3469, 3469, 3473, 3479, 3479], "ζ = 1/4*": [32, 32, 46, 55, 60, 66, 71, 81, 82, 83, 83, 84, 89, 89, 92, "…", 3468, 3470, 3474, 3477, 3478], "ζ = 1/2": [54, 54, 61, 61, 62, 62, 77, 77, 79, 79, 87, 87, 90, 90, 91, 91, 100, 100, 102, 102, 105, 105, 111, 111, 112, 112, 130, 130, 134, 134, "…", 3460, 3460, 3467, 3467, 3467, 3467, 3474, 3474, 3476, 3476]}, "(0, 0, ζ)": {"ζ = 0": [0, 0, 0, 57, 57, 60, 62, 75, 80, 81, 85, 85, 90, 90, 94, 96, 99, 102, "…", 3468, 3469, 3469, 3479, 3479], "ζ = 1/4*": [16, 19, 29, 46, 52, 64, 69, 71, 81, 84, 84, 85, 86, 90, 92, "…", 3468, 3469, 3469, 3479, 3479], "ζ = 1/2": [32, 32, 36, 36, 55, 55, 74, 74, 77, 77, 84, 84, 91, 91, 93, 93, 100, 100, 106, 106, 109, 109, 109, 109, 110, 110, 118, 118, 125, 125, "…", 3465, 3465, 3466, 3466, 3468, 3468, 3469, 3469, 3479, 3479]}}, "density_of_states": {"bin_width_cm-1": 200, "percent_of_modes": [30, 7, 4, 16, 4, 9, 4, 8, 5, 0, 0, 0, 0, 0, 0, 0, 4, 8]}, "mean_frequency_cm-1": 997, "mean_frequency_by_element_cm-1": {"K": 122, "C": 970, "O": 470, "N": 603, "H": 1736}, "debye_temperature_of_the_mean_frequency_K": 1912, "widest_gap_cm-1": 1597, "branch_groups": [{"branches": 72, "range_cm-1": [0, 247], "kinetic_energy_percent": {"N": 36, "K": 33, "O": 20}}, {"branches": 8, "range_cm-1": [574, 587], "kinetic_energy_percent": {"N": 47, "H": 28, "O": 17}}, {"branches": 16, "range_cm-1": [631, 687], "kinetic_energy_percent": {"H": 50, "N": 27, "O": 18}}, {"branches": 24, "range_cm-1": [694, 858], "kinetic_energy_percent": {"H": 61, "C": 26}}, {"branches": 8, "range_cm-1": [1001, 1014], "kinetic_energy_percent": {"N": 60, "O": 27}}, {"branches": 8, "range_cm-1": [1151, 1167], "kinetic_energy_percent": {"H": 80, "N": 14}}, {"branches": 8, "range_cm-1": [1188, 1251], "kinetic_energy_percent": {"H": 60, "O": 18, "C": 13}}, {"branches": 8, "range_cm-1": [1417, 1500], "kinetic_energy_percent": {"C": 52, "H": 21, "N": 21}}, {"branches": 8, "range_cm-1": [1562, 1630], "kinetic_energy_percent": {"C": 66, "H": 14, "N": 13}}, {"branches": 8, "range_cm-1": [1674, 1704], "kinetic_energy_percent": {"H": 87, "N": 10}}, {"branches": 8, "range_cm-1": [3301, 3355], "kinetic_energy_percent": {"H": 95}}, {"branches": 16, "range_cm-1": [3448, 3484], "kinetic_energy_percent": {"H": 92}}], "zero_point_energy_meV_per_atom": 185.4, "vibrational_free_energy_meV_per_atom": {"50 K": 185, "100 K": 184, "200 K": 175, "298 K": 163, "600 K": 100, "1000 K": -24}, "vibrational_entropy_J_per_K_mol_atoms": {"50 K": 1.5, "100 K": 4.9, "200 K": 10.4, "298 K": 14.7, "600 K": 24.9, "1000 K": 34.4}, "isochoric_heat_capacity_J_per_K_mol_atoms": {"50 K": 3.1, "100 K": 6.5, "200 K": 9.6, "298 K": 12.0, "600 K": 17.0, "1000 K": 20.2}, "isochoric_specific_heat_at_298_K_J_per_g_K": 0.98, "mean_on_site_force_constant_N_per_m": {"K": 41, "C": 871, "O": 373, "N": 691, "H": 262}, "rms_displacement_along_one_axis_at_298_K_Å": {"K": 0.148, "C": 0.123, "O": 0.144, "N": 0.146, "H": 0.188}, "rms_displacement_along_one_axis_at_0_K_Å": {"K": 0.065, "C": 0.06, "O": 0.072, "N": 0.074, "H": 0.136}, "rms_displacement_by_axis_at_298_K_Å": {"K": {"a": 0.143, "b": 0.162, "c": 0.137}, "C": {"a": 0.115, "b": 0.126, "c": 0.127}, "O": {"a": 0.122, "b": 0.172, "c": 0.135}, "N": {"a": 0.145, "b": 0.155, "c": 0.136}, "H": {"a": 0.179, "b": 0.203, "c": 0.183}}}, "ground_state": {"method": "r²SCAN+rVV10", "program": "dft", "energy_above_hull_meV_per_atom": 31, "magnetic_order": "none"}, "notes_on_the_results": {"notes": ["The zone's boundary is listed only where a wave doubles the cell. The softest mode there has 40% of its kinetic energy on K, 28% on N, 18% on O and 12% on C, and moves the atoms mostly along b."]}, "run_times": {"this_property": ["r²SCAN+rVV10 single point, 218 runs: from 17 s (64 atoms, 32 k-points) to 80 s (128 atoms, 16 k-points) on 16 vCPUs, summing to 2.2 h.", "r²SCAN DFPT permittivity and Born charges with their ground state (64 atoms, 18 k-points, further k-points of its own for the field's response): 29 s on 16 vCPUs (AMD EPYC).", "phonopy, phonon spectrum and thermal properties from given force constants (64 atoms): 16 s on 4 vCPUs (AMD EPYC).", "phonopy, phonon density of states from given force constants (64 atoms): 5 s on 4 vCPUs (AMD EPYC).", "phonopy, phonon dispersion from given force constants (64 atoms): 3 s on 4 vCPUs (AMD EPYC).", "Together these used 35 vCPU-hours."]}}